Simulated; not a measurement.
{"formula": "MnP4", "space_group": "Cc", "property": "point defect", "of": {"defect": "As on P's site", "site": ["P", "4a", 0.1951, 0.2467, 0.4405]}, "method": {"name": "HSE06 supercell at one k-point, with the atoms held where r²SCAN left them after a search in PBEsol, and corrected for its size", "program": "VASP 6.6.1, with our DFT code for the band gap and the permittivities, and pydefect 0.10.1 for the correction", "known_error": "This sort of defect wasn't checked systematically, but donors' levels deeper than 0.1 eV were 0.3 eV from measured ones on average, and anion vacancies' 0.5 eV."}, "notes": ["An electron that might trap itself beside it wasn't sought. Only the nearest neighbours are listed, so longer bonds may be left out."], "caution": "Some of these results are doubtful; see the notes after them.", "values": {"host_band_gap_eV": 1.72, "stable_charges": null, "transition_levels": [{"charges": "0/-1", "above_valence_band_eV": null, "below_conduction_band_eV": null}]}, "structure": {"cell": {"a": 5.096, "b": 10.503, "c": 10.859, "beta": 93.82}, "sites": [["Mn", "4a", 0, 0.1, 0], ["Mn", "4a", 0.2184, 0.2278, 0.2217], ["P", "4a", 0.0186, 0.1156, 0.7875], ["P", "4a", 0.0303, 0.4183, 0.7624], ["P", "4a", 0.1873, 0.4498, 0.9573], ["P", "4a", 0.1951, 0.2467, 0.4405], ["P", "4a", 0.2885, 0.0555, 0.5215], ["P", "4a", 0.3033, 0.2533, 0.021], ["P", "4a", 0.4135, 0.1199, 0.7113], ["P", "4a", 0.425, 0.4276, 0.6966]], "relaxed_in": "r²SCAN", "starting_structure": "a calculated one from the Materials Project"}, "ground_state": {"method": "r²SCAN", "program": "our DFT code", "energy_above_hull_meV_per_atom": 0, "magnetic_order": "none"}, "notes_on_the_results": {"notes": ["Charges from +2 to −2 were calculated, in a supercell of 80 atoms whose images lie 10.2 Å apart. There, at one mean-value k-point, away from Γ, VASP relaxed 17 defect structures with PBEsol, and then, with r²SCAN, the best at each charge that the defect held. A relaxation stops, often at its first step in the second functional, once it is predicted to gain under 4 meV more in the first or 8 meV in the second, and that gain is counted. One that runs out of steps may have up to 50 meV left. The size correction (after Kumagai and Oba) uses a static permittivity of 20 to 23 by axis. Of three sites it is on the one that is lowest at a charge of 0, by 0.19 and 0.26 eV in PBEsol. Its other charges were started only there, and on another site its levels may differ. Of the eight sites that P has, only three were calculated.", "VASP then ran HSE06 on three of the defect's structures and on the perfect cell, with the atoms held. Those are the states that were stable in r²SCAN or might become so, and the hybrid hasn't tested any other charge. The valence-band top is the perfect cell's highest level, moved by r²SCAN's step from its k-point to the true top, and the gap of 1.7 eV is HSE06's by our DFT code.", "As the Fermi level rises through the gap, the defect's charge seems to go from 0 to −1. (0/−1) isn't settled, and came out 0.20 eV above the valence-band top and 1.52 eV below the conduction-band bottom. No positive state was found to be stable in the gap.", "Counting from the valence-band top, the study from r²SCAN's energies, in the same gap, has (0/−1) at 1.32 eV; (−1/−2) at 1.68 eV.", "At a charge of 0, it has 2 P at 2.31 Å and 2 Mn at 2.36 to 2.45 Å, where P had 2 P at 2.23 Å and 2 Mn at 2.30 to 2.39 Å. At a charge of −1, with one unpaired electron, it has 2 P at 2.31 Å and 2 Mn at 2.35 to 2.45 Å, where P had 2 P at 2.23 Å and 2 Mn at 2.30 to 2.39 Å.", "At a charge of −1, HSE06 leaves a force of 1.1 eV/Å, net of any in the perfect cell, on an atom, so that state might gain up to some tenths of an eV by relaxing.", "At a charge of −1 the host's own atoms have taken moments in the hybrid, which the runs without spin lack. That can make it far too stable, so these levels and energies can't be trusted.", "Another form of this crystal is 1 meV per atom lower, so this one may be unstable to a distortion that this supercell can't hold.", "The remaining notes are on the crystal's structure and ground state.", "At its size, the gap in r²SCAN is typically 20 to 40% too narrow, by our tests, and can be under half the real one."]}, "run_times": {"this_property": ["Our DFT code, r²SCAN single point (20 atoms, 40 k-points): 15 s on 4 vCPUs (Intel Xeon 6975P-C).", "Our DFT code, HSE06 single point with band energies (20 atoms, 75 k-points, bands at 4 k-points): 14 min on 16 vCPUs (Intel Xeon).", "Our DFT code, r²SCAN single point with band energies (20 atoms, 75 k-points, bands at 4 k-points): 18 s on 4 vCPUs (Intel Xeon 6975P-C).", "Our DFT code, r²SCAN DFPT Γ-point phonons, permittivity and Born charges with their ground state (20 atoms, 144 k-points, further k-points of its own for the field's response): 8 s on one H100 GPU.", "pydefect, finite-size charge corrections, 16 runs: 2 to 4 s each on 4 vCPUs (AMD EPYC), summing to 40 s.", "Its runs, timed or not, include those on the perfect crystal, and the semilocal search for the defect's structures."]}}